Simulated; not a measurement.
{"formula": "KZnInCl4", "space_group": "P2_1/m", "property": "effective masses", "method": {"name": "r²SCAN+rVV10 without spin–orbit coupling or phonons, as the bare bands' conductivity masses, averaged over each edge's carriers at 300 K", "program": "The DFT code and BoltzTraP2 26.3.1", "known_error": "In our tests against HSE06 with spin–orbit coupling, r²SCAN's mean masses were 8% off for the electrons of 12 semiconductors and 13% off for the holes of nine, which were mostly too light."}, "notes": ["A carrier's mass is the harmonic mean over directions.", "The distance to the next band is the least at one k-point, among the states within 0.1 eV of the edge.", "Spin–orbit coupling splits a degenerate valence top, and can make the holes' density-of-states mass lighter.", "Coordinates of k are in the reciprocal axes of the conventional cell.", "The remaining notes are on the crystal's structure and ground state.", "The gap of a halide in r²SCAN+rVV10 is typically 25 to 35% too narrow, by our tests."], "structure": {"cell": {"a": 6.607, "b": 6.912, "c": 8.938, "beta": 109.85}, "sites": [["K", "2e", 0.198, 0.25, 0.0321], ["Zn", "2e", 0.7996, 0.25, 0.2195], ["In", "2e", 0.2981, 0.25, 0.5766], ["Cl", "2e", 0.5709, 0.25, 0.3549], ["Cl", "2e", 0.6349, 0.25, 0.9522], ["Cl", "4f", -0.028, 0.495, 0.718]], "relaxed_in": "r²SCAN+rVV10", "starting_structure": "a calculated one from the Alexandria database"}, "values": {"electron_mass_mₑ": 0.74, "electron_masses_by_direction_mₑ": {"along [10−1]": 0.49, "at 18° from [101]": 0.88, "along b": 1.1}, "electron_density_of_states_mass_mₑ": 0.75, "effective_density_of_conduction_states_at_300_K_per_cm3": 1.6e+19, "conduction_bottom_at": "zone-boundary point k = (0, 0, 0.5)", "distance_to_the_next_conduction_band_eV": 0.59, "hole_mass_mₑ": 1.6, "hole_masses_by_direction_mₑ": {"along b": 1.0, "at 3° from the normal to the ab plane": 1.3, "at 3° from a": 5.0}, "hole_density_of_states_mass_mₑ": 2.7, "effective_density_of_valence_states_at_300_K_per_cm3": 1.1e+20, "valence_top_at": "zone-boundary point k = (0, 0.5, 0.5)", "distance_to_the_next_valence_band_eV": 0.0}, "ground_state": {"method": "r²SCAN+rVV10", "program": "dft", "energy_above_hull_meV_per_atom": 10, "magnetic_order": "none"}, "notes_on_the_results": {"notes": ["Two bands meet at the valence top, to within 5 meV."]}, "run_times": {"this_property": ["r²SCAN+rVV10 single point with band energies, 5 runs (14 atoms, 24 k-points): from 8 s (bands at 48 k-points) to 24 s (bands at 320 k-points) on 16 vCPUs (Intel Xeon), summing to 88 s.", "r²SCAN+rVV10 single point with band energies (14 atoms, 24 k-points, bands at 1 k-point): 9 s on 4 vCPUs (Intel Xeon).", "BoltzTraP2, band interpolation and Boltzmann transport (14 atoms, 4 bands, 544 irreducible k-points): 4 s on 4 vCPUs (AMD EPYC).", "Together these used 24 vCPU-minutes."]}}